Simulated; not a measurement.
{"formula": "HgZnS2", "space_group": "Cm", "property": "surface energy and band edges", "of": {"face": "(1 1 -3)", "terminations": ["HgZnS2, with HgZnS2 at 2.01 Å beneath it as cut", "HgZnS2, with HgZnS2 at 2.01 Å beneath it as cut"]}, "method": {"name": "r²SCAN on a slab", "program": "dft"}, "notes": ["The cut breaks 4.5 Hg–S (2.55 to 2.56 Å) and 4.5 Zn–S (2.32 to 2.36 Å) bonds per nm², for the two new faces together.", "The slab's two sides end in the same planes, but their atoms may lie differently, so its energy and stress are their means, and any pair of numbers has one for each.", "The slab is bare and stoichiometric. A learned potential (PET-OMat) chose its cut.", "The values leave out spin–orbit coupling."], "caution": "Some of these results are doubtful; see the notes after them.", "values": {"mean_surface_energy_J_per_m2": null, "ionisation_energy_eV": null, "electron_affinity_eV": null}, "structure": {"cell": {"a": 13.21, "b": 3.96, "c": 6.98, "beta": 99.4}, "sites": [["Hg", "2a", 0, 0, 0], ["Hg", "2a", 0.2428, 0, 0.7271], ["Zn", "2a", 0.4916, 0, 0.4785], ["Zn", "2a", 0.7483, 0, 0.2392], ["S", "2a", 0.1968, 0, 0.0686], ["S", "2a", 0.4386, 0, 0.7799], ["S", "2a", 0.6703, 0, 0.5165], ["S", "2a", 0.9279, 0, 0.317]], "relaxed_in": "r²SCAN", "starting_structure": "a calculated one from the Alexandria database", "slab": {"atoms": 72, "thickness_A": 18.1, "surface_cell": {"a": 6.9, "b": 13.24, "gamma": 79.6}}}, "ground_state": {"method": "r²SCAN", "program": "dft", "energy_above_hull_meV_per_atom": 29, "magnetic_order": "none"}, "notes_on_the_results": {"notes": ["As cut, the slab has an electric field inside, from a polar cut or from charge that passes between its sides, and it wasn't relaxed. Another termination of this face needn't have one. Such a field tilts a slab's levels, and makes its energy depend on its thickness. So its figures are unreliable, and none is given as a value.", "The remaining notes are on the crystal's structure and ground state.", "Without spin–orbit coupling, a narrow gap in r²SCAN of a compound of Sb, Te, Hg or Tl can be too wide as well as too narrow."], "on_the_method": {"known_error": "None applies, since it gives no value."}}, "run_times": {"this_property": ["The learned potential PET-OMat, first guess at the structure, which DFT may not use (8 atoms): 7 s on 4 vCPUs (AMD EPYC).", "The learned potential PET-OMat, screening and relaxations of candidate slabs, 5 runs (at most 128 atoms): from 69 s (1 face) to 4.7 min (15 faces) on 16 vCPUs (AMD EPYC), summing to 10 min.", "r²SCAN relaxation in a fixed cell, 4 runs (cell with vacuum): from 32 s (48 atoms, 6 k-points, 4 steps) to 69 s (72 atoms, 8 k-points, 5 steps) on 16 vCPUs (AMD EPYC), summing to 3.4 min.", "r²SCAN single point, 23 runs: from 10 s (8 atoms, 255 k-points) to 2.2 min (48 atoms, 56 k-points, cell with vacuum) on 16 vCPUs (AMD EPYC), summing to 20 min.", "r²SCAN single point, 2 runs (8 atoms): 19 s (320 k-points) and 24 s (224 k-points) on 4 vCPUs (AMD EPYC).", "r²SCAN single point with band energies, 2 runs (72 atoms, cell with vacuum): 2.9 min (15 k-points, bands at 17 k-points) and 3.4 min (16 k-points, bands at 15 k-points) on 16 vCPUs (AMD EPYC).", "r²SCAN single point with band energies, 2 runs (8 atoms, bands at 1 k-point): 10 s (80 k-points) and 10 s (135 k-points) on 4 vCPUs (AMD EPYC).", "HSE06 single point (8 atoms, 80 k-points): 17 s on 16 vCPUs (AMD EPYC).", "HSE06 single point, 2 runs (48 atoms, cell with vacuum): 2.2 min (5 k-points) and 2.8 min (6 k-points) on 16 vCPUs (AMD EPYC).", "Together these used 12 vCPU-hours.", "These runs were for 7 cuts of its faces together."]}}